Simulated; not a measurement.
{"formula": "YWFe6Co5", "space_group": "Imm2", "property": "magnetic ground state among collinear orders", "method": {"name": "r²SCAN", "program": "dft", "known_error": "On metals of V to Ni other than oxides and halides in our tests, it told rightly whether a magnet has a net moment or is an antiferromagnet in 82 of 96, made strong magnets' net moments 14% too large on average, and gave moments to 13 of 22 that have no magnetic order. Its competing phases and elements may have used any of our builds. Put on one zero, their energies agreed within 0.13 meV per atom in nine of ten, but about one magnetic run in fifty ended in another state."}, "notes": ["The moments are spins alone, and a site's is that within a sphere whose radius is about 0.4 of its atom's shortest bond.", "A label such as Fe1 counts that element's sites, in the structure's order.", "The values with spin–orbit coupling rest on a further run, with no atom moved and the spins started along c. All the others leave it out.", "Moments that are too large can reverse the polarisation's sign, as they do in iron.", "r²SCAN puts the magnetic metals Cr, Fe and Co too low in energy beside many of their compounds, so one that has been made can seem unstable, most of all where that element is among its competing phases.", "In our tests r²SCAN made most magnetic metals' net moments too large, a few by over half. A weak moment can be several times too large, and even a large one may not be real."], "caution": "Some of these results are doubtful; see the notes after them.", "values": {"magnetic_order": "ferromagnetic", "kind_of_order_is_decided_in_this_method": true, "net_moment_μB_per_formula_unit": 23.38, "magnetisation_T": 1.61, "site_moments_μB": {"Y": -0.23, "W": -0.3, "Fe1": 2.92, "Fe2": 2.75, "Fe3": 2.67, "Co1": 1.73, "Co2": 1.82, "Co3": 2.04}, "spin_polarisation_at_fermi_level_percent": -47, "with_spin_orbit": {"sizes_of_spin_moments_μB": {"Y": 0.23, "W": 0.3, "Fe": {"from": 2.67, "to": 2.91}, "Co": {"from": 1.72, "to": 2.04}}, "net_spin_moment_μB_per_formula_unit": 23.37}, "without_it_on_the_same_k_points": {"sizes_of_spin_moments_μB": {"Y": 0.23, "W": 0.3, "Fe": {"from": 2.67, "to": 2.92}, "Co": {"from": 1.73, "to": 2.04}}, "net_spin_moment_μB_per_formula_unit": 23.4}, "list_of_orders": [{"order": "parallel spins", "energy_meV_per_magnetic_atom": 0}, {"order": "spins opposed in none of the Co2–Fe3 pairs at 2.40 Å, none at 2.44 Å, none of the Fe1–Fe3 pairs at 2.44 Å, all of the Fe2–Fe3 pairs at 2.46 Å and none of the Co3–Fe1 pairs at 2.56 Å", "energy_meV_per_magnetic_atom": 76}, {"order": "spins opposed in none of the Co2–Fe3 pairs at 2.40 Å, none at 2.44 Å, all of the Fe1–Fe3 pairs at 2.44 Å, none of the Fe2–Fe3 pairs at 2.46 Å and all of the Co3–Fe1 pairs at 2.56 Å", "energy_meV_per_magnetic_atom": 90}]}, "structure": {"cell": {"a": 4.699, "b": 8.557, "c": 8.439}, "sites": [["Y", "2a", 0, 0, 0], ["W", "2a", 0, 0, 0.3742], ["Fe", "2b", 0, 0.5, 0.2743], ["Fe", "2b", 0, 0.5, 0.7265], ["Fe", "8e", 0.2496, 0.249, 0.7545], ["Co", "2a", 0, 0, 0.6572], ["Co", "4d", 0, 0.2698, 0.5068], ["Co", "4d", 0, 0.3642, 0.0042]], "relaxed_in": "r²SCAN", "starting_structure": "a calculated one from the Materials Project"}, "ground_state": {"method": "r²SCAN", "program": "dft", "energy_above_hull_meV_per_atom": 195}, "notes_on_the_results": {"notes": ["By their coarse meshes of k-points, the list's energies can be several meV off.", "The polarisation is averaged over about 0.1 eV, and is negative since it favours the minority spin.", "The opposed moments on W are too small to count in the order's name, and over 0.5 μB they would make it ferrimagnetic.", "This is the lowest state found from 49 collinear starts. The list's distances and energies, per Fe or Co atom, are from rougher runs with fewer k-points, on the structure relaxed from parallel spins. With the two compared states relaxed and with the full k-points, the best other state lies 70 meV per Fe or Co atom higher. The list leaves out further states, from +133 up."]}}